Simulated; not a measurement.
{"formula": "Ba2PdAuIn4", "space_group": "Amm2", "property": "Bader charges", "method": {"name": "r²SCAN, with Bader's analysis of the density", "program": "our DFT code", "known_error": "In our tests on over 100 crystals, our DFT code's and VASP's mean charges of an element differed by 0.01 e in the median, and by about 0.3 e at most, in perchlorates, where our DFT code's match a calculation with all the electrons."}, "notes": ["A Bader charge is not an oxidation state: in a salt it's usually smaller, and in an alloy it also counts how the atoms share the space.", "Our own script averages the atoms' charges, and gives any maximum of the density on a bond between two like atoms of a non-metal or metalloid to those atoms.", "Electrons between the atoms, as in an electride, count as an atom's unless the density has a maximum there.", "The values leave out spin–orbit coupling."], "values": {"mean_charges_e": {"Ba": 1.24, "Pd": -0.98, "Au": -1.2, "In": -0.08}, "mean_basin_volumes_Å3": {"Ba": 29.1, "Pd": 24.9, "Au": 28.3, "In": 28.4}}, "structure": {"cell": {"a": 8.035, "b": 4.564, "c": 12.278}, "sites": [["Ba", "2a", 0, 0, 0], ["Ba", "2b", 0.5, 0, 0.0967], ["Pd", "2a", 0, 0, 0.2726], ["Au", "2b", 0.5, 0, 0.8183], ["In", "4c", 0.1879, 0, 0.7136], ["In", "4c", 0.3032, 0, 0.3821]], "relaxed_in": "r²SCAN", "starting_structure": "a calculated one from the Open Quantum Materials Database"}, "ground_state": {"method": "r²SCAN", "program": "our DFT code", "energy_above_hull_meV_per_atom": 16, "magnetic_order": "none"}, "run_times": {"this_property": ["Our DFT code, r²SCAN single point with Bader charges (8 atoms, 384 k-points): 57 s on 4 vCPUs (AMD EPYC)."]}}